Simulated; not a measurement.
{"formula": "TbCu4In", "space_group": "F-43m", "property": "Seebeck coefficient against doping and temperature", "of": {"carriers": "holes"}, "method": {"name": "Boltzmann equation at a constant relaxation time, on r²SCAN's bands with spin–orbit coupling", "program": "VASP 6.6.1 and BoltzTraP2 26.3.1", "known_error": "In our tests on six undoped semimetals at 300 K, it had the wrong sign in four, and missed the measured coefficients by 9 to 177 μV/K. In later tests with our DFT code on ScAs and WSi₂, whose bands overlap by over 1 eV, it had the right signs, and missed their small coefficients by up to 7 μV/K. Our only test on a doped crystal whose bands overlap by over 0.1 eV in r²SCAN was Cu₃SbSe₄, which is really a semiconductor, and there it missed measured coefficients by up to 340 μV/K."}, "notes": ["The bands are VASP's, with its own PAW files, since our DFT code can't give spin–orbit coupling with the PAW files that we made to hold 4f in the core. So their gap without the coupling can differ from the ground state's.", "BoltzTraP2 interpolated the bands from 510 k-points that symmetry leaves distinct, and misses further points near the edges by about 2 meV.", "Each mass is that of one parabolic band with as many holes and the same conductivity or Seebeck coefficient. Those are of the holes alone, and count the undoped crystal's own among them.", "While one sign of carrier conducts, the coefficient depends on how the relaxation time changes with energy, and not on its length. The second set of values has scattering in proportion to the density of states, which in doped crystals missed measurements by more, nearly always falling short, and sometimes had the wrong sign. Among undoped semimetals it had the measured sign in CoSi, NbP, NbAs, TaAs and ScAs, but on r²SCAN's bands not in Fe₂VAl.", "Doping only moves the Fermi level in the static crystal's bands, which is crude at 10²¹ per cm³. Phonon drag and polarons are left out, and whether the crystal can be so doped or so heated isn't calculated.", "The remaining notes are on the crystal's structure and ground state.", "Tb is calculated as trivalent, with its 4f electrons held in the core, so their moment and levels are left out. Its PAW file is pslibrary's, regenerated with an added f projector that was set by agreement with VASP."], "caution": "Some of these results are doubtful; see the notes after them.", "values": {"net_doping_per_cm3": [1e+18, 1e+19, 1e+20, 1e+21], "seebeck_coefficient_microvolt_per_K": {"300 K": [12, 15, 38, 58], "600 K": [7, 11, 44, 112], "900 K": [4, 7, 35, 134]}, "seebeck_coefficient_with_scattering_by_density_of_states_microvolt_per_K": {"300 K": [-99, -100, -95, 8], "600 K": [-71, -73, -91, -36], "900 K": [-46, -48, -61, -78]}, "conductivity_over_relaxation_time_1e18_per_ohm_m_s": {"300 K": [19, 19, 21, 60], "600 K": [25, 25, 26, 61], "900 K": [34, 34, 34, 63]}, "undoped_seebeck_coefficient_microvolt_per_K": {"300 K": 11, "600 K": 7, "900 K": 3}, "undoped_seebeck_coefficient_with_scattering_by_density_of_states_microvolt_per_K": {"300 K": -98, "600 K": -71, "900 K": -46}, "undoped_conductivity_over_relaxation_time_1e18_per_ohm_m_s": {"300 K": 19, "600 K": 25, "900 K": 34}, "undoped_carriers_of_each_sign_per_cm3": {"300 K": 6.7e+19, "600 K": 9.9e+19, "900 K": 1.6e+20}, "fermi_level_below_the_valence_band_top_eV": {"300 K": [0.02, 0.03, 0.05, 0.2], "600 K": [-0.01, -0.01, 0.02, 0.17], "900 K": [-0.05, -0.04, -0.02, 0.14]}, "conductivity_mass_in_electron_masses": {"300 K": [0.42, 0.42, 0.43, 0.48], "600 K": [0.45, 0.45, 0.46, 0.5], "900 K": [0.5, 0.5, 0.5, 0.53]}, "seebeck_mass_in_electron_masses": {"300 K": [1.7, 1.7, 1.7, 2.2], "600 K": [2.0, 2.0, 2.0, 2.6], "900 K": [2.4, 2.4, 2.4, 2.7]}, "highest_power_factor_over_relaxation_time_1e10_W_per_m_K2_s": {"300 K": 20, "600 K": 77, "900 K": 110}, "doping_at_that_power_factor_per_cm3": {"300 K": 1e+21, "600 K": 1e+21, "900 K": 1e+21}, "seebeck_coefficient_at_that_power_factor_microvolt_per_K": {"300 K": 58, "600 K": 112, "900 K": 134}, "overlap_of_these_bands_eV": 0.22}, "structure": {"cell": {"a": 7.178}, "sites": [["Tb", "4a", 0, 0, 0], ["Cu", "16e", 0.6245, 0.6245, 0.6245], ["In", "4c", 0.25, 0.25, 0.25]], "relaxed_in": "r²SCAN", "starting_structure": "a calculated one from the Materials Project"}, "ground_state": {"method": "r²SCAN", "program": "our DFT code", "energy_above_hull_meV_per_atom": 0, "magnetic_order_without_4f_moments": "none"}, "notes_on_the_results": {"notes": ["The undoped crystal's own electrons and holes change the coefficient by 10 μV/K or more up to 10²⁰ per cm³ at 300 K, up to 10²¹ at 600 K and up to 10²¹ at 900 K, and the second set's often at heavier doping and lower temperature too. Those values hang on the overlap, and on giving electrons and holes the same relaxation time. r²SCAN can close a real gap. In our DFT code and without spin–orbit coupling, HSE06 gives these bands no gap.", "The bands have an overlap of 0.22 eV, against an overlap of 0.22 eV without spin–orbit coupling. A narrow gap or an overlap can change much with the method, and these results with it. The 4f electrons of Tb are held in the core. That leaves out their moments, which would scatter the carriers, and their levels, which may lie in the gap and trap them.", "Within 0.3 eV of their top, the valence bands have maxima at W (6 valleys) and at a point near k = (0.39, 0.39, 0.02) (12 valleys, 0.25 eV lower). Here k is in the reciprocal axes of the conventional cell. Valleys with a barrier of under 15 meV between them count as one.", "If the real crystal has a gap, even HSE06 may leave it too narrow or closed, since the structure was relaxed without one, which can move the bonds that set it.", "The undoped values hang on the overlap, and the coefficient above all on the assumption that electrons and holes have the same relaxation time. At 300, 600 and 900 K the two sets disagree even in its sign, so the bands alone don't settle it.", "The highest power factor is sought among the dopings of 10¹⁷ to 10²¹ per cm³ that give the coefficient the carriers' own sign, and leave the Fermi level within 0.5 eV of the overlap. At 300, 600 and 900 K it is still rising at one of those limits. At 300 K its coefficient is under 100 μV/K in size, so the carriers' own conduction of heat would leave a poor thermoelectric."]}, "run_times": {"this_property": ["VASP, r²SCAN single point, 2 runs (6 atoms): 45 s (4×4×4 k-mesh, light settings) and 1.7 min (8×8×8 k-mesh) on 4 vCPUs (AMD EPYC).", "VASP, r²SCAN single point with band energies (6 atoms, 8×8×8 k-mesh, bands at 215 k-points): 6.0 min on 4 vCPUs (AMD EPYC).", "VASP, r²SCAN+SOC single point with band energies, 4 runs (6 atoms, 8×8×8 k-mesh): from 6.2 min (bands at 22 k-points) to 20 min (bands at 253 k-points) on 16 vCPUs, summing to 53 min.", "BoltzTraP2, band interpolation and Boltzmann transport (6 atoms, 10 bands, 510 irreducible k-points): 25 s on 4 vCPUs (AMD EPYC).", "BoltzTraP2, band interpolation and search for valleys (6 atoms, 10 bands, 510 irreducible k-points): 19 s on 4 vCPUs (AMD EPYC).", "Together these used 15 vCPU-hours."]}}